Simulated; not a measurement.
{"material": "amorphous H₅₀Si₅₀ at 1.932 g/cm³", "family": "covalent amorphous films", "design": {"base": "Si", "second": "H", "second_percent": 50, "third": null, "third_percent": 0, "fourth": null, "fourth_percent": 0, "packing": 96}, "nominal_atomic_percent": {"H": 50.0, "Si": 50.0}, "method": "One cell of this glass, which learned potentials quenched from the melt and DFT then relaxed. One cell's values scatter about the glass's. Springs hindered gas molecules from forming while it was hot, and where there is Si they also hinder any O from bonding to C or H. The density is an input. So fast a quench leaves far more dangling bonds than a real film has, and the composition may really crystallise or unmix. VASP then calculated the cells in r²SCAN+rVV10 at one k-point, without spin. A cell counts as relaxed if no force is over 0.15 eV/Å. A learned potential proposes how the ions follow a strain or a field, and directions in which it slides are pinned. That can leave one cell's modulus a fifth too high. The moduli are Voigt's averages, an upper bound. Neighbours are counted within 0.4 Å of the sum of their covalent radii but not across four-membered rings, and their means are over the atoms other than hydrogen. The mean bond length averages each kind of bond's median, and leaves out bonds to hydrogen. The formation energy is from the elements' crystals and molecules, whose runs had their own cutoff and k-meshes, with no correction. The electrons' responses are plain r²SCAN's. The spectrum is of independent electrons on a finer mesh, with the empty bands raised by HSE06's shift. The index is at 633 nm, from ε∞ in a finite field, with that spectrum's dispersion. A defect's absorption can pull a cell's index below √ε∞.", "check_against_measurements": {"summary": "Against measurements on deposited films, at their measured densities, this method's mean error, and its root-mean-square error in a change, were: Young's modulus 15% high and 31% (9 cases, and 4 with no value); index 31% high and 76% (10 cases, and 7 with no value); dielectric constant κ 4% low and 23% (13 cases, and 1 with no value). Over amorphous materials of all sorts, they were 1% high and 2% for 50 bond lengths, and 1% high and 13% for 53 coordination numbers. The index did no better than predicting no change. No formation energy or thermal conductivity was compared.", "properties": {"Young's modulus": {"bar": "missed, with an error in a change of 31%, against a bar of 22% and 143% for predicting no change", "least_change_taken_as_resolved": "37%"}, "dielectric constant κ": {"bar": "missed, with an error in a change of 23%, against a bar of 15% and 40% for predicting no change", "least_change_taken_as_resolved": "27%"}, "mean bond length": {"bar": "missed, with an error in a change of 2.7% among films, against a bar of 2% and 22% for predicting no change", "least_change_taken_as_resolved": "4%"}, "mean coordination number": {"bar": "missed, with an error in a change of 13% (15% among films), against a bar of 10% and 69% for predicting no change", "least_change_taken_as_resolved": "17%"}}, "failed": {"refractive index": "an error in a change of 76%, against a bar of 3.5% and 18% for predicting no change"}}, "atoms_in_the_cell": {"H": 76, "Si": 76}, "density_g_per_cm3": 1.932, "youngs_modulus_gpa": 61.185, "mean_coordination": 3.987, "mean_bond_length_angstrom": 2.323, "formation_energy_ev_per_atom": 0.169, "pressure_gpa": 4.727, "static_dielectric_constant": 10.255, "refractive_index": 2.979, "bulk_modulus_gpa": 49.283, "shear_modulus_gpa": 23.659, "electronic_dielectric_constant": 7.779, "hse06_gap_between_levels_at_gamma_ev": 1.421, "failures": [], "structure_from_the_learned_potential": {"cubic_cell_side_angstrom": 12.386, "positions_angstrom": {"H": [[3.001, 2.93, 2.667], [1.268, 4.212, 1.768], [0.709, 1.808, 0.634], [11.585, 7.198, 11.862], [5.969, 6.526, 3.425], [7.44, 7.789, 2.383], [12.022, 3.929, 0.331], [4.324, 10.911, 2.684], [5.416, 1.039, 5.968], [3.981, 7.796, 0.819], [6.497, 11.738, 2.357], [5.387, 11.545, 4.616], [7.413, 11.332, 4.175], [8.631, 2.965, 6.008], [3.892, 11.639, 0.345], [9.448, 7.902, 2.941], [10.846, 7.118, 1.734], [11.947, 5.412, 7.0], [2.045, 10.224, 3.421], [6.539, 2.569, 2.42], [8.994, 12.155, 2.901], [6.379, 0.883, 3.958], [1.005, 2.27, 9.216], [2.173, 1.156, 11.244], [11.448, 0.863, 8.968], [0.574, 4.758, 10.754], [8.616, 1.655, 4.231], [1.946, 0.705, 2.335], [11.798, 6.873, 5.32], [3.619, 0.899, 9.76], [11.956, 1.976, 11.044], [6.786, 2.9, 5.142], [9.94, 6.707, 4.78], [10.422, 8.355, 6.452], [4.431, 8.599, 3.311], [11.39, 0.171, 11.898], [10.108, 5.322, 0.704], [3.294, 6.916, 3.503], [8.981, 1.552, 12.02], [11.405, 9.467, 11.014], [0.273, 11.28, 10.122], [1.603, 11.971, 0.074], [10.985, 5.99, 10.384], [9.338, 4.458, 4.793], [10.282, 10.061, 2.582], [0.595, 6.316, 0.819], [3.852, 6.579, 11.578], [9.196, 2.223, 8.08], [12.066, 10.563, 3.739], [0.704, 9.842, 12.107], [2.298, 0.14, 9.271], [3.949, 9.634, 4.979], [3.14, 7.089, 6.102], [4.648, 3.462, 3.919], [2.138, 8.271, 1.974], [11.724, 5.345, 2.609], [2.646, 8.962, 6.617], [9.402, 5.67, 2.729], [12.059, 8.571, 3.721], [9.666, 6.312, 6.709], [10.054, 3.655, 11.44], [1.616, 5.964, 8.074], [11.138, 3.263, 9.238], [1.443, 7.138, 11.245], [2.844, 6.183, 1.299], [7.102, 3.576, 8.507], [4.402, 1.166, 1.877], [3.188, 3.396, 8.272], [11.896, 3.417, 3.404], [11.703, 7.337, 8.418], [7.154, 2.741, 0.147], [9.622, 3.323, 3.254], [2.101, 2.179, 7.15], [7.871, 4.553, 1.804], [6.807, 11.361, 6.19], [4.195, 1.699, 7.796]], "Si": [[2.578, 0.127, 5.454], [11.805, 10.124, 9.745], [10.747, 11.682, 0.519], [5.163, 9.687, 2.608], [2.448, 10.764, 0.162], [5.598, 5.281, 6.137], [9.684, 3.154, 7.019], [1.345, 0.874, 3.685], [8.898, 8.465, 9.816], [0.963, 4.967, 7.202], [9.639, 6.253, 9.822], [7.573, 0.119, 6.735], [0.922, 2.767, 7.824], [3.698, 2.412, 1.473], [9.028, 5.749, 4.149], [4.989, 0.984, 10.267], [1.949, 2.169, 12.293], [4.104, 1.644, 6.326], [0.401, 7.824, 4.78], [6.344, 12.262, 8.729], [5.644, 8.834, 7.38], [1.736, 9.689, 2.086], [1.969, 4.546, 5.152], [0.392, 8.358, 8.573], [12.136, 9.862, 0.919], [0.466, 2.896, 4.407], [9.516, 11.242, 6.834], [11.459, 12.306, 6.265], [9.424, 9.211, 5.753], [2.089, 7.703, 10.028], [7.175, 8.567, 5.642], [0.706, 5.548, 2.071], [5.219, 3.186, 10.731], [4.264, 11.017, 5.4], [5.185, 8.615, 0.584], [1.176, 9.117, 6.524], [7.162, 9.937, 3.759], [8.783, 8.614, 12.165], [3.824, 6.344, 9.192], [6.114, 6.311, 9.787], [2.553, 11.19, 8.695], [2.979, 9.77, 10.502], [11.028, 1.935, 9.897], [1.104, 11.38, 6.866], [7.402, 3.258, 10.072], [10.893, 7.959, 0.531], [5.26, 9.67, 10.932], [9.355, 9.279, 3.437], [10.304, 0.357, 2.506], [9.678, 2.524, 2.021], [7.125, 7.48, 0.975], [6.983, 5.157, 7.941], [1.879, 4.193, 11.188], [6.861, 6.466, 4.617], [8.587, 10.933, 12.327], [11.853, 11.998, 4.019], [9.295, 5.327, 7.742], [8.867, 1.493, 10.531], [1.934, 6.416, 3.808], [5.296, 11.791, 11.89], [6.976, 12.187, 1.039], [10.558, 3.946, 0.414], [7.032, 5.203, 0.771], [4.682, 10.937, 7.681], [3.292, 5.525, 0.056], [7.491, 2.035, 1.41], [4.13, 3.704, 5.287], [7.857, 5.28, 11.001], [6.638, 8.507, 9.427], [11.663, 2.209, 6.324], [8.152, 11.72, 10.162], [3.474, 4.113, 9.528], [4.999, 4.066, 0.488], [9.697, 10.491, 8.989], [7.306, 1.536, 4.904], [4.292, 6.963, 7.026]]}}, "structure_relaxed_by_dft": {"cubic_cell_side_angstrom": 12.386, "positions_angstrom": {"H": [[3.004, 3.0, 2.625], [1.254, 4.259, 1.738], [0.722, 1.835, 0.665], [11.643, 7.156, 11.778], [6.034, 6.905, 3.209], [7.707, 7.726, 2.198], [12.018, 3.913, 0.314], [4.382, 10.904, 2.655], [5.416, 1.061, 6.096], [4.088, 7.696, 0.876], [6.572, 11.66, 2.404], [5.424, 11.55, 4.635], [7.468, 11.349, 4.224], [8.615, 2.869, 5.988], [3.91, 11.609, 0.382], [9.534, 7.872, 2.97], [10.824, 7.084, 1.673], [11.908, 5.386, 6.977], [2.09, 10.291, 3.424], [6.551, 2.56, 2.529], [9.022, 12.119, 2.923], [6.246, 0.855, 4.024], [0.946, 2.273, 9.215], [2.179, 1.129, 11.265], [11.363, 0.866, 8.969], [0.595, 4.758, 10.694], [8.524, 1.59, 4.185], [1.993, 0.738, 2.349], [11.85, 6.868, 5.316], [3.664, 0.68, 9.836], [11.988, 1.912, 11.034], [6.756, 2.88, 5.195], [9.978, 6.559, 4.744], [10.467, 8.355, 6.475], [4.423, 8.625, 3.378], [11.487, 0.092, 11.926], [10.126, 5.324, 0.763], [3.376, 6.883, 3.543], [9.188, 1.367, 12.253], [11.397, 9.524, 11.051], [0.305, 11.302, 10.12], [1.583, 11.962, 0.065], [10.886, 5.937, 10.315], [8.957, 4.415, 4.749], [10.297, 10.059, 2.635], [0.637, 6.435, 0.871], [3.825, 6.622, 11.555], [9.285, 2.041, 8.062], [12.126, 10.586, 3.773], [0.743, 9.88, 12.087], [2.168, 0.206, 9.333], [3.974, 9.66, 5.066], [2.963, 7.246, 6.147], [4.56, 3.318, 3.966], [2.237, 8.254, 2.042], [11.753, 5.433, 2.655], [2.635, 9.103, 6.732], [9.31, 5.632, 2.674], [12.125, 8.624, 3.744], [9.692, 6.213, 6.656], [9.959, 3.629, 11.523], [1.556, 5.984, 8.102], [11.079, 3.266, 9.319], [1.496, 7.19, 11.248], [2.835, 6.144, 1.293], [6.455, 3.852, 8.042], [4.413, 1.202, 1.875], [3.14, 3.392, 8.277], [11.928, 3.455, 3.364], [11.677, 7.359, 8.44], [7.154, 2.696, 0.223], [9.704, 3.279, 3.373], [2.055, 2.148, 7.128], [7.918, 4.522, 1.686], [6.814, 11.271, 6.258], [4.129, 1.661, 7.913]], "Si": [[2.616, 0.162, 5.454], [11.823, 10.147, 9.767], [10.787, 11.645, 0.549], [5.2, 9.659, 2.641], [2.309, 10.675, 0.105], [5.503, 5.501, 5.899], [9.613, 3.084, 7.048], [1.376, 0.916, 3.689], [8.901, 8.449, 9.714], [0.928, 4.972, 7.226], [9.529, 6.183, 9.759], [7.552, 0.088, 6.736], [0.896, 2.766, 7.821], [3.724, 2.453, 1.443], [8.935, 5.743, 4.097], [5.008, 0.964, 10.359], [1.956, 2.175, 12.288], [4.099, 1.67, 6.432], [0.451, 7.843, 4.795], [6.419, 12.33, 8.797], [5.596, 8.877, 7.426], [1.788, 9.662, 2.12], [1.967, 4.564, 5.186], [0.378, 8.366, 8.599], [12.176, 9.807, 0.962], [0.465, 2.936, 4.398], [9.539, 11.276, 6.81], [11.474, 12.37, 6.273], [9.454, 9.207, 5.785], [2.12, 7.692, 9.989], [7.185, 8.622, 5.717], [0.733, 5.603, 2.089], [5.322, 3.177, 10.672], [4.305, 11.056, 5.448], [5.254, 8.564, 0.627], [1.162, 9.162, 6.56], [7.18, 9.95, 3.812], [8.849, 8.603, 12.049], [3.831, 6.321, 9.111], [6.094, 6.336, 9.702], [2.552, 11.297, 8.716], [3.014, 9.779, 10.449], [10.97, 1.914, 9.952], [1.108, 11.427, 6.859], [7.435, 2.996, 9.729], [10.936, 7.906, 0.454], [5.281, 9.688, 11.003], [9.365, 9.244, 3.464], [10.316, 0.353, 2.518], [9.692, 2.532, 2.1], [7.236, 7.429, 0.836], [6.83, 5.284, 7.735], [1.891, 4.196, 11.168], [6.82, 6.663, 4.451], [8.624, 10.911, 12.332], [11.888, 12.023, 4.028], [9.162, 5.278, 7.676], [8.852, 1.51, 10.785], [1.992, 6.428, 3.828], [5.288, 11.79, 12.001], [7.032, 12.169, 1.099], [10.552, 3.939, 0.461], [7.084, 5.151, 0.628], [4.704, 11.021, 7.742], [3.303, 5.538, 0.024], [7.497, 2.036, 1.503], [4.129, 3.717, 5.334], [7.754, 5.03, 10.794], [6.621, 8.539, 9.465], [11.629, 2.275, 6.299], [8.247, 11.737, 10.179], [3.518, 4.083, 9.521], [5.027, 4.081, 0.419], [9.736, 10.5, 8.959], [7.238, 1.504, 4.918], [4.195, 7.047, 6.947]]}}, "run_times": ["melt and quenches on learned NEPs in LAMMPS, and an anneal on PET-MAD-S 1.6, 6 runs (152 atoms): 6,860 to 9,334 s each on 4 vCPUs (AMD EPYC).", "r²SCAN+rVV10 relaxation in VASP, 6 runs (152 atoms): 348 to 968 s each on 16 vCPUs (AMD EPYC, Intel Xeon).", "r²SCAN response to a field in VASP, 4 runs (152 atoms): 1,072 to 1,375 s each on 16 vCPUs (AMD EPYC).", "r²SCAN+rVV10 force constants in VASP, 4 runs (152 atoms): 398 to 663 s each on 16 vCPUs (AMD EPYC, Intel Xeon).", "r²SCAN+rVV10 elastic constants in VASP, 6 runs (152 atoms): 464 to 1,083 s each on 16 vCPUs (AMD EPYC, Intel Xeon).", "HSE06 levels in VASP, 4 runs (152 atoms): 40 to 1,863 s each on 16 vCPUs (AMD EPYC, Intel Xeon).", "r²SCAN optical spectrum in VASP, 4 runs (152 atoms): 313 to 426 s each on 16 vCPUs (AMD EPYC, Intel Xeon)."]}